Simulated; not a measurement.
{"material": "NiAs on 3C-SiC(110)", "family": "contacts to silicon carbide", "design": {"semiconductor": "3C-SiC", "face": "(110)", "contact": "NiAs"}, "name": "NiAs on 3C-SiC(110)", "semiconductor": "3C-SiC", "semiconductor_face": "(110)", "contact": "NiAs", "contact_structure": "NiAs type", "contact_space_group": "P6_3/mmc", "spin": "none, so any magnetic order is left out", "terminating_element": null, "segregated_element": null, "method": "Periodic cells of alternating semiconductor and contact, each with two interfaces and its own orientation of the contact, which takes the strain. The learned potential PET-MAD chose each cell's endings and arrangement. Our DFT code then relaxed all but the semiconductor's middle in r²SCAN (PAW, 480 eV). A barrier joins r²SCAN's Fermi level to the bulk's HSE06 band edges through the electrostatic potential in that middle, with spin–orbit coupling in the valence edge. It and the interface energy are means of the cell's two interfaces. The interface energy is against the bulk semiconductor and the strained contact, whose strain energy is the learned potential's, at the chemical potentials given, which are in the middle of any range that is left free, and against the pure element for any added atoms. That with no reservoir has each cell at the potentials that favour it least, of those that the two crystals allow. A relaxation has settled once its forces are under 0.12 eV/Å and the next step promises under 0.03 eV, or once they are under 0.35 eV/Å and two steps have gained under 0.03 eV.", "check_against_measurements": {"summary": "This method failed its comparison with measurements on such contacts. Against 8 published barriers of cleanly laid or reacted contacts on bare 6H-SiC, it was 0.39 eV off (root mean square), and 0.18 eV too high on average. Seven more, on oxygen-covered 3C-SiC, were 0.71 eV too low. Over all 15, the difference between two contacts was 0.51 eV off, which is worse than the 0.41 eV of predicting none, and had the right sign in only 12 of 23 pairs that differ by 0.2 eV or more. Most compounds, and interface energies, are unchecked. The calculated gaps are 0.11 to 0.14 eV under the measured ones in Hara's thesis (Kyoto University). So these values are this method's, and aren't known to be a real contact's.", "properties": {}}, "notes": ["arsenic's chemical potential is against its layers as r²SCAN relaxed them, which lie much further apart than in grey arsenic", "every interface is clean and at 0 K; the search lets the outer 3 to 4 Å of each crystal mix, which for a reactive metal can take up most or all of the contact, as that may be only 11 Å thick", "the search is short and can miss the lowest arrangement, and the barriers have no image lowering or band bending", "the k-mesh is shifted to leave out the zone's centre, so states at a band's very edge aren't sampled; a negative barrier means that the Fermi level lies in the band, and its size is rough", "VASP supplied the band edges' small steps from the k-mesh to the true extrema, and the spin–orbit shift"], "electron_barrier_eV": 0.63, "hole_barrier_eV": 1.59, "hse06_band_gap_eV": 2.22, "interface_energy_J_per_m2": 2.02, "interface_energy_with_no_reservoir_J_per_m2": 2.49, "values_are": "means over the cells", "cells_without_a_result": 0, "barrier_standard_error_eV": 0.16, "barrier_standard_error_is": "from the 0.27 eV by which such a contact's cells usually scatter", "chemical_potentials_against_the_elements_eV": {"Si": -0.36, "C": -0.36, "Ni": -0.29, "As": -0.29}, "cells": [{"contact_face": "(0001)", "contact_strains_percent": [-1.3, -3.3], "area_angstrom2": 53.6, "formula": "C55As25Ni30Si60", "electron_barrier_eV": 0.62, "hole_barrier_eV": 1.6, "interface_energy_J_per_m2": 1.86, "rough_electron_barriers_at_the_semiconductors_upper_and_lower_faces_from_the_field_in_its_middle_eV": [0.47, 0.78], "k_mesh": [6, 4, 1], "largest_force_eV_per_angstrom": 0.092, "relaxation_settled": true, "thickest_mixed_layer_angstrom": 0.0, "contact_atoms": 55, "contact_atoms_over_3.6_angstrom_from_the_semiconductors": 35, "structure_from_the_learned_potential": {"lattice_angstrom": [[-6.157, 0.0, 0.0], [-3.079, -8.707, 0.0], [-0.055, -1.853, 36.727]], "species": ["Ni", "Ni", "Ni", "Ni", "Ni", "As", "As", "As", "As", "Ni", "Ni", "As", "Ni", "Ni", "Ni", "Ni", "Si", "Si", "C", "Si", "C", "Si", "Si", "Si", "C", "C", "Si", "C", "Si", "C", "C", "C", "Si", "Si", "Si", "C", "Si", "C", "Si", "C", "Si", "C", "C", "Si", "C", "Si", "Si", "C", "Si", "C", "Si", "C", "Si", "C", "Si", "C", "Si", "C", "Si", "C", "Si", "C", "Si", "C", "Si", "C", "Si", "C", "Si", "C", "Si", "C", "Si", "C", "Si", "C", "Si", "C", "Si", "C", "Si", "C", "Si", "C", "Si", "C", "Si", "C", "Si", "C", "Si", "C", "Si", "C", "Si", "C", "Si", "C", "Si", "C", "Si", "C", "Si", "C", "Si", "C", "Si", "C", "Si", "C", "Si", "C", "Si", "Si", "Si", "C", "C", "C", "C", "Si", "C", "C", "Si", "Si", "C", "Si", "Si", "C", "Si", "Si", "Si", "Ni", "Ni", "Ni", "Ni", "As", "As", "As", "As", "As", "Ni", "Ni", "Ni", "Ni", "Ni", "As", "As", "As", "As", "As", "Ni", "Ni", "Ni", "Ni", "Ni", "As", "As", "As", "As", "As", "Ni", "Ni", "Ni", "Ni", "Ni", "As", "As", "As", "As", "As"], "cartesian_positions_angstrom": [[-5.766, -4.411, -15.622], [-2.668, -2.73, -15.55], [-5.955, -7.794, -15.451], [-5.694, -0.585, -15.268], [-8.383, -6.666, -15.156], [-4.83, -2.584, -14.43], [-1.804, -0.946, -14.339], [-1.577, -4.469, -14.286], [-4.196, -5.587, -14.251], [-4.082, -7.704, -13.479], [-6.34, -6.246, -13.429], [-7.793, -8.118, -13.332], [-3.306, -3.77, -12.858], [-5.949, -3.779, -12.799], [-6.27, -1.09, -12.323], [-2.95, -1.009, -12.25], [-1.561, -2.625, -11.663], [-4.561, -6.45, -11.56], [-6.116, -5.38, -11.537], [-4.587, -2.329, -11.51], [-3.077, -5.308, -11.506], [-7.712, -6.35, -11.476], [-6.162, -0.021, -10.14], [-6.165, -8.719, -10.119], [-7.708, -7.6, -10.059], [-4.614, -7.617, -10.058], [-6.141, -4.356, -9.973], [-1.533, -3.31, -9.935], [-3.086, -4.351, -9.932], [-4.616, -3.272, -9.904], [-6.158, -1.068, -8.518], [-3.078, -1.069, -8.51], [-1.536, -2.156, -8.478], [-4.617, -6.554, -8.476], [-7.699, -6.546, -8.47], [-6.153, -5.466, -8.459], [-4.619, -2.148, -8.442], [-3.083, -5.466, -8.432], [-3.08, -8.704, -6.95], [-1.538, -3.255, -6.932], [-6.155, -8.707, -6.944], [-7.695, -7.628, -6.934], [-4.619, -7.626, -6.932], [-6.157, -4.353, -6.927], [-4.619, -3.256, -6.915], [-3.079, -4.352, -6.915], [-7.696, -6.534, -5.391], [-6.158, -1.084, -5.399], [-4.618, -6.532, -5.391], [-3.078, -1.087, -5.395], [-4.619, -2.172, -5.382], [-6.158, -5.443, -5.389], [-1.538, -2.174, -5.39], [-3.078, -5.444, -5.382], [-6.157, -4.354, -3.848], [-7.696, -7.619, -3.848], [-3.079, -4.354, -3.848], [-4.618, -7.619, -3.848], [-3.079, 0.0, -3.848], [-4.618, -3.265, -3.848], [0.0, 0.0, -3.848], [-1.539, -3.265, -3.848], [-4.618, -2.177, -2.309], [-6.157, -5.442, -2.309], [-1.539, -2.177, -2.309], [-3.079, -5.442, -2.309], [-4.618, -6.531, -2.309], [-3.079, -1.088, -2.309], [-7.696, -6.531, -2.309], [-6.157, -1.088, -2.309], [-3.079, 0.0, -0.77], [-4.618, -3.265, -0.77], [0.0, 0.0, -0.77], [-1.539, -3.265, -0.77], [-3.079, -4.354, -0.77], [-4.618, -7.619, -0.77], [-6.157, -4.354, -0.77], [-7.696, -7.619, -0.77], [-4.618, -6.531, 0.77], [-3.079, -1.088, 0.77], [-7.696, -6.531, 0.77], [-6.157, -1.088, 0.77], [-1.539, -2.177, 0.77], [-3.079, -5.442, 0.77], [-4.618, -2.177, 0.77], [-6.157, -5.442, 0.77], [-3.079, -4.354, 2.309], [-4.618, -7.619, 2.309], [-6.157, -4.354, 2.309], [-7.696, -7.619, 2.309], [0.0, 0.0, 2.309], [-1.539, -3.265, 2.309], [-3.079, 0.0, 2.309], [-4.618, -3.265, 2.309], [-1.539, -2.177, 3.848], [-3.079, -5.442, 3.848], [-4.618, -2.177, 3.848], [-6.157, -5.442, 3.848], [-7.696, -6.531, 3.848], [-6.157, -1.088, 3.848], [-4.618, -6.531, 3.848], [-3.079, -1.088, 3.848], [-0.003, -0.002, 5.373], [-1.541, -3.273, 5.397], [-3.076, -0.005, 5.4], [-4.614, -3.271, 5.385], [-6.156, -4.35, 5.403], [-7.696, -7.619, 5.37], [-3.078, -4.354, 5.394], [-4.62, -7.61, 5.39], [-7.69, -6.513, 6.887], [-6.162, -1.122, 6.881], [-4.62, -6.506, 6.921], [-4.622, -2.195, 6.925], [-1.536, -2.201, 6.943], [-3.068, -1.115, 6.961], [-3.074, -5.427, 6.957], [-6.166, -5.422, 6.977], [-7.682, -7.694, 8.31], [-6.149, -0.036, 8.387], [-4.579, -7.631, 8.408], [-4.644, -3.27, 8.472], [-6.119, -8.723, 8.51], [-3.096, -4.348, 8.543], [-1.558, -3.233, 8.564], [-6.179, -4.392, 8.614], [-7.699, -6.842, 9.914], [-6.185, -1.011, 9.949], [-4.379, -6.613, 9.966], [-4.736, -2.184, 9.996], [-1.588, -1.99, 10.023], [-2.84, -5.202, 10.669], [-6.187, -5.565, 10.737], [-3.28, -0.726, 10.772], [-8.961, -8.131, 11.223], [-4.841, -3.948, 11.635], [-5.03, -7.837, 11.996], [-1.716, -2.717, 12.336], [-7.978, -6.153, 12.528], [-4.806, -0.91, 12.606], [-3.173, -4.318, 13.251], [-5.773, -2.815, 13.49], [-5.866, -6.195, 13.489], [-2.667, -0.901, 13.552], [-2.88, -7.913, 13.692], [-0.753, -0.928, 14.945], [-6.9, -7.921, 14.838], [-3.883, -6.096, 14.777], [-6.863, -4.438, 14.775], [-3.806, -2.682, 14.842], [-5.82, -2.624, 16.098], [-2.868, -0.941, 16.15], [-8.899, -7.84, 16.162], [-5.883, -6.161, 16.086], [-2.712, -4.464, 15.989], [-4.816, -0.934, 17.518], [-4.807, -7.911, 17.349], [-7.916, -6.125, 17.473], [-4.816, -4.391, 17.293], [-1.712, -2.695, 17.297], [-5.924, -2.67, 18.732], [-2.625, -0.997, 18.684], [-8.964, -7.94, 18.76], [-5.848, -6.105, 18.591], [-2.831, -4.313, 18.605], [-0.734, -0.912, 20.116], [-6.865, -7.978, 19.843], [-3.81, -6.139, 19.817], [-6.875, -4.422, 19.968], [-3.841, -2.655, 19.966]]}, "structure_relaxed_in_r2scan": {"lattice_angstrom": [[-6.157, 0.0, 0.0], [-3.079, -8.707, 0.0], [-0.046, -1.849, 36.737]], "species": ["Ni", "Ni", "Ni", "Ni", "Ni", "As", "As", "As", "As", "Ni", "Ni", "As", "Ni", "Ni", "Ni", "Ni", "Si", "Si", "C", "Si", "C", "Si", "Si", "Si", "C", "C", "Si", "C", "Si", "C", "C", "C", "Si", "Si", "Si", "C", "Si", "C", "Si", "C", "Si", "C", "C", "Si", "C", "Si", "Si", "C", "Si", "C", "Si", "C", "Si", "C", "Si", "C", "Si", "C", "Si", "C", "Si", "C", "Si", "C", "Si", "C", "Si", "C", "Si", "C", "Si", "C", "Si", "C", "Si", "C", "Si", "C", "Si", "C", "Si", "C", "Si", "C", "Si", "C", "Si", "C", "Si", "C", "Si", "C", "Si", "C", "Si", "C", "Si", "C", "Si", "C", "Si", "C", "Si", "C", "Si", "C", "Si", "C", "Si", "C", "Si", "C", "Si", "Si", "Si", "C", "C", "C", "C", "Si", "C", "C", "Si", "Si", "C", "Si", "Si", "C", "Si", "Si", "Si", "Ni", "Ni", "Ni", "Ni", "As", "As", "As", "As", "As", "Ni", "Ni", "Ni", "Ni", "Ni", "As", "As", "As", "As", "As", "Ni", "Ni", "Ni", "Ni", "Ni", "As", "As", "As", "As", "As", "Ni", "Ni", "Ni", "Ni", "Ni", "As", "As", "As", "As", "As"], "cartesian_positions_angstrom": [[-5.831, -4.363, -15.688], [-2.67, -2.764, -15.527], [-5.947, -7.823, -15.461], [-5.664, -0.563, -15.287], [-8.382, -6.685, -15.097], [-4.86, -2.595, -14.456], [-1.797, -0.977, -14.317], [-1.567, -4.527, -14.266], [-4.267, -5.616, -14.299], [-4.101, -7.722, -13.437], [-6.352, -6.352, -13.33], [-7.815, -8.176, -13.342], [-3.328, -3.823, -12.885], [-5.959, -3.79, -12.815], [-6.233, -1.1, -12.309], [-2.954, -0.933, -12.234], [-1.586, -2.611, -11.676], [-4.564, -6.463, -11.545], [-6.112, -5.376, -11.528], [-4.543, -2.344, -11.521], [-3.083, -5.327, -11.5], [-7.713, -6.345, -11.45], [-6.158, -0.026, -10.14], [-6.155, -8.71, -10.106], [-7.706, -7.601, -10.057], [-4.606, -7.615, -10.043], [-6.139, -4.348, -9.978], [-1.535, -3.3, -9.948], [-3.08, -4.352, -9.935], [-4.605, -3.268, -9.91], [-6.154, -1.068, -8.517], [-3.076, -1.065, -8.503], [-1.536, -2.152, -8.481], [-4.613, -6.546, -8.47], [-7.697, -6.542, -8.469], [-6.151, -5.458, -8.459], [-4.615, -2.147, -8.442], [-3.079, -5.459, -8.43], [-3.079, -8.705, -6.954], [-1.538, -3.253, -6.934], [-6.153, -8.707, -6.945], [-7.694, -7.625, -6.934], [-4.616, -7.624, -6.93], [-6.156, -4.349, -6.928], [-4.617, -3.255, -6.914], [-3.077, -4.348, -6.915], [-7.696, -6.532, -5.392], [-6.156, -1.084, -5.397], [-4.617, -6.532, -5.392], [-3.077, -1.086, -5.393], [-4.618, -2.173, -5.384], [-6.158, -5.441, -5.388], [-1.538, -2.174, -5.392], [-3.077, -5.441, -5.381], [-6.157, -4.354, -3.848], [-7.696, -7.619, -3.848], [-3.079, -4.354, -3.848], [-4.618, -7.619, -3.848], [-3.079, 0.0, -3.848], [-4.618, -3.265, -3.848], [0.0, 0.0, -3.848], [-1.539, -3.265, -3.848], [-4.618, -2.177, -2.309], [-6.157, -5.442, -2.309], [-1.539, -2.177, -2.309], [-3.079, -5.442, -2.309], [-4.618, -6.531, -2.309], [-3.079, -1.088, -2.309], [-7.696, -6.531, -2.309], [-6.157, -1.088, -2.309], [-3.079, 0.0, -0.77], [-4.618, -3.265, -0.77], [0.0, 0.0, -0.77], [-1.539, -3.265, -0.77], [-3.079, -4.354, -0.77], [-4.618, -7.619, -0.77], [-6.157, -4.354, -0.77], [-7.696, -7.619, -0.77], [-4.618, -6.531, 0.77], [-3.079, -1.088, 0.77], [-7.696, -6.531, 0.77], [-6.157, -1.088, 0.77], [-1.539, -2.177, 0.77], [-3.079, -5.442, 0.77], [-4.618, -2.177, 0.77], [-6.157, -5.442, 0.77], [-3.079, -4.354, 2.309], [-4.618, -7.619, 2.309], [-6.157, -4.354, 2.309], [-7.696, -7.619, 2.309], [0.0, 0.0, 2.309], [-1.539, -3.265, 2.309], [-3.079, 0.0, 2.309], [-4.618, -3.265, 2.309], [-1.539, -2.177, 3.848], [-3.079, -5.442, 3.848], [-4.618, -2.177, 3.848], [-6.157, -5.442, 3.848], [-7.696, -6.531, 3.848], [-6.157, -1.088, 3.848], [-4.618, -6.531, 3.848], [-3.079, -1.088, 3.848], [0.002, 0.002, 5.376], [-1.535, -3.271, 5.398], [-3.073, -0.0, 5.401], [-4.608, -3.268, 5.387], [-6.15, -4.35, 5.407], [-7.691, -7.616, 5.372], [-3.073, -4.353, 5.395], [-4.616, -7.608, 5.392], [-7.683, -6.511, 6.889], [-6.149, -1.111, 6.884], [-4.61, -6.506, 6.924], [-4.615, -2.193, 6.926], [-1.525, -2.188, 6.937], [-3.062, -1.106, 6.959], [-3.065, -5.423, 6.956], [-6.156, -5.422, 6.978], [-7.677, -7.673, 8.326], [-6.132, -0.026, 8.398], [-4.568, -7.624, 8.416], [-4.628, -3.27, 8.469], [-6.118, -8.709, 8.508], [-3.07, -4.338, 8.538], [-1.539, -3.218, 8.55], [-6.169, -4.38, 8.608], [-7.703, -6.797, 9.923], [-6.153, -1.013, 9.948], [-4.378, -6.638, 9.979], [-4.699, -2.2, 10.001], [-1.55, -2.006, 10.018], [-2.905, -5.165, 10.657], [-6.161, -5.53, 10.716], [-3.234, -0.74, 10.737], [-8.961, -8.114, 11.209], [-4.863, -3.931, 11.67], [-5.02, -7.876, 12.011], [-1.738, -2.706, 12.322], [-7.998, -6.185, 12.475], [-4.84, -0.93, 12.578], [-3.135, -4.334, 13.258], [-5.855, -2.776, 13.512], [-5.905, -6.292, 13.467], [-2.716, -0.895, 13.531], [-2.921, -7.921, 13.672], [-0.775, -0.945, 14.928], [-6.924, -7.952, 14.858], [-3.916, -6.098, 14.761], [-6.93, -4.481, 14.741], [-3.846, -2.7, 14.82], [-5.87, -2.679, 16.095], [-2.842, -1.012, 16.114], [-8.92, -7.838, 16.148], [-5.919, -6.141, 16.073], [-2.756, -4.455, 16.002], [-4.819, -0.957, 17.457], [-4.827, -7.919, 17.27], [-7.939, -6.136, 17.471], [-4.81, -4.394, 17.336], [-1.718, -2.697, 17.363], [-5.918, -2.623, 18.759], [-2.648, -0.917, 18.659], [-9.033, -8.008, 18.714], [-5.846, -6.15, 18.549], [-2.811, -4.359, 18.651], [-0.77, -0.889, 20.167], [-6.935, -7.969, 19.857], [-3.828, -6.19, 19.815], [-6.891, -4.435, 19.907], [-3.829, -2.653, 19.95]]}}, {"contact_face": "(10-10)", "contact_strains_percent": [0.2, -1.3], "area_angstrom2": 53.6, "formula": "C52As24Ni30Si56", "electron_barrier_eV": 0.78, "hole_barrier_eV": 1.44, "interface_energy_J_per_m2": 2.19, "rough_electron_barriers_at_the_semiconductors_upper_and_lower_faces_from_the_field_in_its_middle_eV": [0.85, 0.72], "k_mesh": [4, 4, 1], "largest_force_eV_per_angstrom": 0.069, "relaxation_settled": true, "thickest_mixed_layer_angstrom": 0.0, "contact_atoms": 54, "contact_atoms_over_3.6_angstrom_from_the_semiconductors": 34, "structure_from_the_learned_potential": {"lattice_angstrom": [[6.157, 0.0, 0.0], [0.0, 8.707, 0.0], [-1.558, -2.463, 35.629]], "species": ["Ni", "Ni", "Ni", "Ni", "Ni", "Ni", "As", "As", "As", "As", "As", "As", "Ni", "Ni", "Ni", "Ni", "Ni", "Ni", "Si", "C", "C", "C", "Si", "Si", "Si", "Si", "Si", "C", "Si", "C", "C", "Si", "C", "C", "C", "C", "Si", "Si", "Si", "Si", "C", "Si", "C", "Si", "C", "Si", "C", "Si", "C", "Si", "C", "Si", "C", "Si", "C", "Si", "C", "Si", "C", "Si", "C", "Si", "C", "Si", "C", "Si", "C", "Si", "C", "Si", "C", "Si", "C", "Si", "C", "Si", "C", "Si", "C", "Si", "C", "Si", "C", "Si", "C", "Si", "C", "Si", "C", "Si", "C", "Si", "C", "Si", "C", "Si", "C", "Si", "C", "Si", "C", "Si", "C", "Si", "C", "Si", "C", "C", "Si", "C", "Si", "Si", "C", "C", "C", "Si", "Si", "C", "Si", "C", "Si", "Si", "Si", "C", "Si", "Si", "Ni", "Ni", "Ni", "Ni", "Ni", "Ni", "As", "As", "As", "As", "As", "As", "Ni", "Ni", "Ni", "Ni", "Ni", "Ni", "As", "As", "As", "As", "As", "As", "Ni", "Ni", "Ni", "Ni", "Ni", "Ni", "As", "As", "As", "As", "As", "As"], "cartesian_positions_angstrom": [[1.509, 8.228, -14.855], [5.612, 6.809, -14.768], [5.603, 2.466, -14.739], [3.56, 1.002, -14.74], [1.526, 3.895, -14.719], [3.588, 5.361, -14.576], [5.608, 0.27, -13.743], [1.526, 6.114, -13.692], [3.502, 3.126, -13.582], [2.473, 0.122, -12.771], [0.527, 3.206, -12.616], [4.621, 6.252, -12.543], [0.544, 0.974, -11.878], [0.495, 5.4, -11.766], [4.539, 4.057, -11.661], [4.53, 8.435, -11.65], [2.546, 2.313, -11.523], [2.514, 6.814, -11.488], [2.856, 4.169, -10.164], [1.552, 5.509, -10.091], [1.545, 1.093, -10.033], [4.537, 1.017, -9.97], [3.034, 8.654, -9.916], [6.105, 0.077, -9.896], [5.78, 4.709, -9.792], [4.571, 2.197, -8.546], [1.495, 2.228, -8.528], [6.094, 3.312, -8.512], [1.577, 6.498, -8.502], [3.045, 3.298, -8.491], [0.058, 7.608, -8.464], [4.723, 6.458, -8.433], [3.132, 7.523, -8.439], [1.543, 1.107, -6.966], [4.617, 1.102, -6.962], [1.53, 5.43, -6.938], [3.092, -0.008, -6.936], [3.07, 4.357, -6.931], [0.008, 0.017, -6.931], [6.15, 4.339, -6.91], [4.621, 5.426, -6.877], [4.615, 6.539, -5.375], [3.08, 3.263, -5.394], [4.618, 2.172, -5.398], [3.073, 7.623, -5.387], [1.535, 6.53, -5.396], [6.162, 3.251, -5.384], [1.546, 2.171, -5.396], [6.156, 7.627, -5.394], [0.0, 0.0, -3.848], [4.618, 5.442, -3.848], [0.0, 4.354, -3.848], [4.618, 1.088, -3.848], [3.079, 0.0, -3.848], [1.539, 5.442, -3.848], [3.079, 4.354, -3.848], [1.539, 1.088, -3.848], [1.539, 2.177, -2.309], [0.0, 7.619, -2.309], [1.539, 6.531, -2.309], [0.0, 3.265, -2.309], [4.618, 2.177, -2.309], [3.079, 7.619, -2.309], [4.618, 6.531, -2.309], [3.079, 3.265, -2.309], [3.079, 4.354, -0.77], [1.539, 1.088, -0.77], [3.079, 0.0, -0.77], [1.539, 5.442, -0.77], [6.157, 4.354, -0.77], [4.618, 1.088, -0.77], [6.157, 0.0, -0.77], [4.618, 5.442, -0.77], [4.618, 6.531, 0.77], [3.079, 3.265, 0.77], [4.618, 2.177, 0.77], [3.079, 7.619, 0.77], [1.539, 6.531, 0.77], [0.0, 3.265, 0.77], [1.539, 2.177, 0.77], [0.0, 7.619, 0.77], [0.0, 0.0, 2.309], [4.618, 5.442, 2.309], [0.0, 4.354, 2.309], [4.618, 1.088, 2.309], [3.079, 0.0, 2.309], [1.539, 5.442, 2.309], [3.079, 4.354, 2.309], [1.539, 1.088, 2.309], [1.539, 2.177, 3.848], [0.0, 7.619, 3.848], [1.539, 6.531, 3.848], [0.0, 3.265, 3.848], [4.618, 2.177, 3.848], [3.079, 7.619, 3.848], [4.618, 6.531, 3.848], [3.079, 3.265, 3.848], [3.083, 4.367, 5.38], [1.533, 1.071, 5.371], [3.08, -0.008, 5.392], [1.541, 5.454, 5.393], [0.002, 4.363, 5.388], [4.618, 1.081, 5.396], [-0.007, -0.013, 5.408], [4.623, 5.453, 5.4], [1.536, 2.184, 6.877], [3.079, 3.258, 6.88], [6.153, 3.274, 6.912], [4.631, 2.186, 6.932], [3.088, 7.611, 6.938], [1.539, 6.532, 6.955], [4.608, 6.511, 6.972], [-0.001, 7.611, 6.986], [1.6, 1.13, 8.414], [1.485, 5.419, 8.454], [3.125, 0.039, 8.446], [2.966, 4.261, 8.463], [4.671, 1.126, 8.485], [6.122, 4.31, 8.5], [4.547, 5.356, 8.527], [0.059, 0.025, 8.537], [1.836, 2.45, 9.782], [4.506, 6.49, 10.028], [0.104, 3.241, 10.014], [1.444, 6.231, 10.151], [4.924, 1.906, 10.21], [2.918, 7.914, 10.467], [0.005, 7.854, 10.656], [0.887, 4.268, 11.545], [2.961, 1.594, 11.564], [3.055, 5.831, 11.766], [5.166, 0.828, 12.22], [5.133, 5.186, 12.508], [0.957, 2.132, 12.557], [2.992, 8.143, 12.663], [6.104, 7.713, 13.26], [1.89, 4.965, 13.569], [4.005, 2.22, 13.649], [1.952, 7.282, 14.536], [4.046, 4.346, 14.544], [4.148, 8.634, 14.638], [6.096, 1.475, 14.637], [6.059, 5.806, 14.707], [1.996, 2.865, 14.747], [6.09, 3.624, 15.683], [2.001, 0.691, 15.681], [3.974, 6.478, 15.664], [0.98, 6.534, 16.704], [3.059, 3.631, 16.729], [5.103, 0.715, 16.692], [3.017, 5.798, 17.766], [5.09, 2.874, 17.759], [0.971, 8.701, 17.787], [5.062, 7.25, 17.729], [0.982, 4.33, 17.772], [3.043, 1.429, 17.778], [5.065, 5.054, 18.761], [1.014, 2.176, 18.853], [3.018, 7.969, 18.815], [6.089, 7.971, 19.832], [2.015, 5.046, 19.833], [4.06, 2.17, 19.876]]}, "structure_relaxed_in_r2scan": {"lattice_angstrom": [[6.157, 0.0, 0.0], [0.0, 8.707, 0.0], [-1.583, -2.489, 35.62]], "species": ["Ni", "Ni", "Ni", "Ni", "Ni", "Ni", "As", "As", "As", "As", "As", "As", "Ni", "Ni", "Ni", "Ni", "Ni", "Ni", "Si", "C", "C", "C", "Si", "Si", "Si", "Si", "Si", "C", "Si", "C", "C", "Si", "C", "C", "C", "C", "Si", "Si", "Si", "Si", "C", "Si", "C", "Si", "C", "Si", "C", "Si", "C", "Si", "C", "Si", "C", "Si", "C", "Si", "C", "Si", "C", "Si", "C", "Si", "C", "Si", "C", "Si", "C", "Si", "C", "Si", "C", "Si", "C", "Si", "C", "Si", "C", "Si", "C", "Si", "C", "Si", "C", "Si", "C", "Si", "C", "Si", "C", "Si", "C", "Si", "C", "Si", "C", "Si", "C", "Si", "C", "Si", "C", "Si", "C", "Si", "C", "Si", "C", "C", "Si", "C", "Si", "Si", "C", "C", "C", "Si", "Si", "C", "Si", "C", "Si", "Si", "Si", "C", "Si", "Si", "Ni", "Ni", "Ni", "Ni", "Ni", "Ni", "As", "As", "As", "As", "As", "As", "Ni", "Ni", "Ni", "Ni", "Ni", "Ni", "As", "As", "As", "As", "As", "As", "Ni", "Ni", "Ni", "Ni", "Ni", "Ni", "As", "As", "As", "As", "As", "As"], "cartesian_positions_angstrom": [[1.51, 8.254, -14.841], [5.614, 6.838, -14.791], [5.605, 2.468, -14.759], [3.566, 1.023, -14.802], [1.523, 3.911, -14.729], [3.597, 5.385, -14.582], [5.593, 0.271, -13.75], [1.509, 6.12, -13.669], [3.52, 3.141, -13.621], [2.527, 0.23, -12.821], [0.523, 3.195, -12.652], [4.623, 6.239, -12.539], [0.569, 0.961, -11.886], [0.51, 5.348, -11.702], [4.549, 3.987, -11.681], [4.548, 8.47, -11.637], [2.536, 2.354, -11.575], [2.482, 6.919, -11.562], [2.892, 4.168, -10.156], [1.669, 5.578, -10.131], [1.544, 1.092, -10.027], [4.536, 0.987, -9.958], [3.017, 8.63, -9.915], [6.122, 0.066, -9.891], [5.69, 4.683, -9.804], [4.562, 2.185, -8.542], [1.487, 2.229, -8.536], [6.079, 3.318, -8.518], [1.58, 6.491, -8.5], [3.039, 3.292, -8.483], [0.06, 7.602, -8.459], [4.715, 6.467, -8.425], [3.127, 7.529, -8.42], [1.54, 1.11, -6.969], [4.618, 1.1, -6.961], [1.526, 5.425, -6.937], [3.092, -0.003, -6.932], [3.068, 4.355, -6.927], [0.009, 0.019, -6.934], [6.145, 4.338, -6.909], [4.618, 5.428, -6.873], [4.613, 6.537, -5.374], [3.08, 3.262, -5.391], [4.617, 2.172, -5.398], [3.072, 7.626, -5.386], [1.534, 6.529, -5.398], [6.161, 3.25, -5.384], [1.546, 2.171, -5.397], [6.155, 7.627, -5.396], [0.0, 0.0, -3.848], [4.618, 5.442, -3.848], [0.0, 4.354, -3.848], [4.618, 1.088, -3.848], [3.079, 0.0, -3.848], [1.539, 5.442, -3.848], [3.079, 4.354, -3.848], [1.539, 1.088, -3.848], [1.539, 2.177, -2.309], [0.0, 7.619, -2.309], [1.539, 6.531, -2.309], [0.0, 3.265, -2.309], [4.618, 2.177, -2.309], [3.079, 7.619, -2.309], [4.618, 6.531, -2.309], [3.079, 3.265, -2.309], [3.079, 4.354, -0.77], [1.539, 1.088, -0.77], [3.079, 0.0, -0.77], [1.539, 5.442, -0.77], [6.157, 4.354, -0.77], [4.618, 1.088, -0.77], [6.157, 0.0, -0.77], [4.618, 5.442, -0.77], [4.618, 6.531, 0.77], [3.079, 3.265, 0.77], [4.618, 2.177, 0.77], [3.079, 7.619, 0.77], [1.539, 6.531, 0.77], [0.0, 3.265, 0.77], [1.539, 2.177, 0.77], [0.0, 7.619, 0.77], [0.0, 0.0, 2.309], [4.618, 5.442, 2.309], [0.0, 4.354, 2.309], [4.618, 1.088, 2.309], [3.079, 0.0, 2.309], [1.539, 5.442, 2.309], [3.079, 4.354, 2.309], [1.539, 1.088, 2.309], [1.539, 2.177, 3.848], [0.0, 7.619, 3.848], [1.539, 6.531, 3.848], [0.0, 3.265, 3.848], [4.618, 2.177, 3.848], [3.079, 7.619, 3.848], [4.618, 6.531, 3.848], [3.079, 3.265, 3.848], [3.083, 4.365, 5.377], [1.534, 1.07, 5.374], [3.082, -0.009, 5.394], [1.543, 5.456, 5.393], [0.005, 4.365, 5.386], [4.617, 1.084, 5.395], [-0.008, -0.011, 5.406], [4.624, 5.452, 5.4], [1.538, 2.179, 6.88], [3.078, 3.258, 6.876], [6.159, 3.275, 6.908], [4.634, 2.194, 6.924], [3.091, 7.617, 6.943], [1.542, 6.54, 6.951], [4.605, 6.512, 6.968], [-0.001, 7.614, 6.985], [1.604, 1.132, 8.433], [1.483, 5.436, 8.454], [3.132, 0.032, 8.472], [2.955, 4.262, 8.459], [4.678, 1.133, 8.474], [6.13, 4.312, 8.488], [4.549, 5.35, 8.528], [0.061, 0.03, 8.529], [1.882, 2.462, 9.784], [4.521, 6.44, 10.043], [0.128, 3.249, 10.007], [1.435, 6.238, 10.149], [4.959, 1.887, 10.201], [2.975, 7.9, 10.501], [-0.035, 7.843, 10.679], [0.783, 4.316, 11.57], [3.008, 1.582, 11.562], [3.069, 5.813, 11.753], [5.219, 0.85, 12.226], [4.927, 4.8, 12.592], [1.005, 2.148, 12.523], [2.973, 8.145, 12.697], [6.164, 7.783, 13.304], [1.908, 5.001, 13.588], [4.1, 2.402, 13.542], [1.962, 7.293, 14.603], [3.983, 4.371, 14.836], [4.196, 8.631, 14.615], [6.103, 1.495, 14.631], [6.013, 5.778, 14.536], [2.036, 2.838, 14.628], [6.122, 3.638, 15.695], [2.028, 0.721, 15.666], [4.029, 6.55, 15.683], [0.922, 6.519, 16.67], [2.99, 3.56, 16.777], [5.108, 0.748, 16.678], [2.998, 5.784, 17.747], [5.067, 2.882, 17.798], [0.959, 8.723, 17.741], [5.037, 7.277, 17.733], [0.962, 4.335, 17.748], [3.051, 1.399, 17.806], [5.054, 5.074, 18.754], [0.989, 2.169, 18.858], [2.979, 7.942, 18.781], [6.072, 7.973, 19.8], [1.976, 5.019, 19.818], [4.04, 2.155, 19.887]]}}, {"contact_face": "(0001)", "contact_strains_percent": [5.8, -6.0], "area_angstrom2": 67.0, "formula": "C61As36Ni44Si65", "electron_barrier_eV": 0.5, "hole_barrier_eV": 1.73, "interface_energy_J_per_m2": 2.0, "rough_electron_barriers_at_the_semiconductors_upper_and_lower_faces_from_the_field_in_its_middle_eV": [0.2, 0.79], "k_mesh": [4, 4, 1], "largest_force_eV_per_angstrom": 0.038, "relaxation_settled": true, "thickest_mixed_layer_angstrom": 0.0, "contact_atoms": 80, "contact_atoms_over_3.6_angstrom_from_the_semiconductors": 54, "structure_from_the_learned_potential": {"lattice_angstrom": [[-6.157, 4.354, 0.0], [-3.079, -8.707, 0.0], [-3.346, 0.804, 36.413]], "species": ["Ni", "Ni", "Ni", "Ni", "Ni", "Ni", "As", "As", "As", "As", "As", "As", "Ni", "Ni", "Ni", "Ni", "Ni", "Ni", "Ni", "C", "Si", "C", "C", "Si", "Si", "C", "Si", "Si", "Si", "C", "Si", "Si", "C", "Si", "C", "C", "Si", "C", "Si", "C", "Si", "C", "Si", "C", "Si", "C", "Si", "C", "Si", "C", "Si", "C", "Si", "C", "Si", "C", "Si", "C", "Si", "C", "Si", "C", "Si", "C", "Si", "C", "Si", "C", "Si", "C", "Si", "C", "Si", "C", "Si", "C", "Si", "C", "Si", "C", "Si", "C", "Si", "C", "Si", "C", "Si", "C", "Si", "C", "Si", "C", "Si", "C", "Si", "C", "Si", "C", "Si", "C", "Si", "C", "Si", "C", "Si", "C", "Si", "C", "Si", "C", "Si", "C", "Si", "C", "Si", "C", "Si", "C", "C", "Si", "Si", "Si", "C", "Si", "Si", "C", "C", "C", "Si", "C", "C", "C", "Si", "C", "Si", "C", "Si", "Si", "C", "Si", "Si", "C", "Si", "Si", "Si", "Ni", "Ni", "Ni", "Ni", "Ni", "Ni", "Ni", "As", "As", "As", "As", "As", "As", "Ni", "Ni", "Ni", "Ni", "Ni", "Ni", "As", "As", "As", "As", "As", "As", "Ni", "Ni", "Ni", "Ni", "Ni", "Ni", "As", "As", "As", "As", "As", "As", "Ni", "Ni", "Ni", "Ni", "Ni", "Ni", "As", "As", "As", "As", "As", "As", "Ni", "Ni", "Ni", "Ni", "Ni", "Ni", "As", "As", "As", "As", "As", "As"], "cartesian_positions_angstrom": [[-2.888, -7.394, -12.679], [-5.636, -1.753, -12.569], [-2.734, -0.363, -12.551], [-2.948, -3.715, -12.524], [-5.918, -5.166, -12.384], [-5.757, 1.824, -12.354], [-7.924, -1.277, -11.565], [-4.901, -7.069, -11.43], [-8.156, -4.802, -11.344], [-4.628, 0.03, -11.099], [-1.639, -2.158, -11.103], [-4.863, -3.603, -10.85], [-6.006, -1.684, -10.22], [-2.94, -7.197, -10.149], [-2.5, -0.038, -10.041], [-2.689, -4.039, -9.994], [-6.839, -4.092, -9.66], [-6.269, 0.805, -9.642], [-6.202, 3.417, -9.232], [-3.066, -5.446, -8.576], [-4.617, -6.526, -8.51], [-6.175, -5.527, -8.489], [-3.05, -1.076, -8.447], [-4.631, 2.129, -8.426], [-1.653, -2.292, -8.421], [-6.175, -0.972, -8.415], [-7.668, -2.13, -8.411], [-4.608, -2.032, -8.397], [-9.233, -4.366, -7.014], [-4.625, -3.276, -6.982], [-3.092, -4.381, -6.984], [-6.157, -4.387, -6.975], [-4.611, -7.61, -6.95], [-3.059, 0.006, -6.936], [-7.679, -3.279, -6.919], [-4.613, 1.081, -6.883], [-6.163, 0.037, -6.888], [-1.564, -3.29, -6.855], [-4.619, -2.184, -5.398], [-6.147, -5.437, -5.39], [-4.609, 2.195, -5.377], [-6.158, -1.096, -5.382], [-1.55, -2.165, -5.37], [-3.082, -5.442, -5.406], [-4.611, -6.532, -5.395], [-3.083, -1.083, -5.385], [-7.698, -2.182, -5.386], [-6.159, 3.27, -5.416], [-3.079, 0.0, -3.848], [-4.618, -3.265, -3.848], [-6.157, -4.354, -3.848], [-4.618, 1.088, -3.848], [0.0, 0.0, -3.848], [-1.539, -3.265, -3.848], [-3.079, -4.354, -3.848], [-1.539, 1.088, -3.848], [-6.157, 0.0, -3.848], [-7.696, -3.265, -3.848], [-4.618, -6.531, -2.309], [-3.079, -1.088, -2.309], [-4.618, -2.177, -2.309], [-6.157, -5.442, -2.309], [-7.696, -2.177, -2.309], [-6.157, 3.265, -2.309], [-1.539, -2.177, -2.309], [-3.079, -5.442, -2.309], [-4.618, 2.177, -2.309], [-6.157, -1.088, -2.309], [-3.079, -4.354, -0.77], [-1.539, 1.088, -0.77], [-3.079, 0.0, -0.77], [-4.618, -3.265, -0.77], [-6.157, 0.0, -0.77], [-7.696, -3.265, -0.77], [0.0, 0.0, -0.77], [-1.539, -3.265, -0.77], [-6.157, -4.354, -0.77], [-4.618, 1.088, -0.77], [-1.539, -2.177, 0.77], [-3.079, -5.442, 0.77], [-4.618, -6.531, 0.77], [-3.079, -1.088, 0.77], [-4.618, 2.177, 0.77], [-6.157, -1.088, 0.77], [-7.696, -2.177, 0.77], [-6.157, 3.265, 0.77], [-4.618, -2.177, 0.77], [-6.157, -5.442, 0.77], [0.0, 0.0, 2.309], [-1.539, -3.265, 2.309], [-3.079, -4.354, 2.309], [-1.539, 1.088, 2.309], [-6.157, -4.354, 2.309], [-4.618, 1.088, 2.309], [-6.157, 0.0, 2.309], [-7.696, -3.265, 2.309], [-3.079, 0.0, 2.309], [-4.618, -3.265, 2.309], [-7.696, -2.177, 3.848], [-6.157, 3.265, 3.848], [-1.539, -2.177, 3.848], [-3.079, -5.442, 3.848], [-4.618, -2.177, 3.848], [-6.157, -5.442, 3.848], [-4.618, 2.177, 3.848], [-6.157, -1.088, 3.848], [-4.618, -6.531, 3.848], [-3.079, -1.088, 3.848], [-6.152, 0.0, 5.381], [-7.701, -3.263, 5.39], [-0.0, 0.0, 5.368], [-1.542, -3.275, 5.383], [-3.074, -0.002, 5.401], [-4.62, -3.274, 5.389], [-6.161, -4.352, 5.394], [-4.607, 1.088, 5.396], [-3.081, -4.359, 5.4], [-1.54, 1.096, 5.399], [-6.149, 3.235, 6.873], [-7.701, -2.155, 6.908], [-4.614, -2.18, 6.911], [-1.54, -2.191, 6.913], [-6.153, -1.099, 6.914], [-4.629, -6.528, 6.947], [-4.606, 2.163, 6.942], [-3.077, -1.108, 6.954], [-6.156, -5.428, 6.978], [-3.093, -5.435, 6.978], [-0.022, -0.019, 8.354], [-1.565, 1.016, 8.419], [-1.525, -3.284, 8.435], [-7.755, -3.226, 8.446], [-6.163, -0.021, 8.45], [-4.611, 1.049, 8.473], [-6.137, -4.272, 8.473], [-4.597, -3.224, 8.496], [-3.107, -0.085, 8.56], [-3.072, -4.349, 8.562], [-6.111, 3.324, 9.88], [-7.856, -2.002, 9.929], [-4.609, -1.993, 9.934], [-6.214, -1.011, 10.023], [-1.26, -2.345, 10.037], [-4.752, 2.007, 10.075], [-4.518, -7.024, 10.137], [-7.474, -4.356, 10.227], [-3.422, -5.214, 10.724], [-2.847, -1.114, 10.946], [-6.324, 0.49, 11.389], [-6.071, -6.073, 11.355], [-0.444, 0.065, 11.425], [-6.326, -2.518, 11.479], [-4.02, -3.21, 11.993], [-4.036, 0.589, 12.077], [-7.212, -4.422, 12.552], [-1.038, -1.926, 12.638], [-4.155, -6.75, 12.697], [-7.042, -1.016, 13.039], [-3.068, -1.952, 13.767], [-2.959, -5.202, 13.972], [-5.634, 0.677, 13.836], [-3.193, 1.951, 13.832], [-9.133, -4.46, 13.881], [-5.724, -2.994, 13.805], [-2.015, -3.459, 15.222], [-4.976, -1.226, 15.127], [-5.077, -4.882, 15.021], [-2.081, 0.139, 14.923], [-8.214, -2.706, 15.215], [-5.093, 2.454, 15.207], [-2.934, -1.502, 16.354], [-6.127, 0.633, 16.339], [-6.135, -2.951, 16.316], [-6.064, -6.552, 16.343], [-3.152, -5.215, 16.45], [-9.397, -4.477, 16.363], [-0.988, -1.89, 17.714], [-4.048, 0.336, 17.568], [-4.077, -3.293, 17.569], [-4.08, -6.98, 17.681], [-7.163, -1.131, 17.61], [-7.159, -4.726, 17.563], [-3.082, -1.565, 18.869], [-6.11, 0.614, 18.869], [-6.151, -2.976, 18.853], [-6.168, -6.616, 18.847], [-3.024, -5.172, 18.907], [-9.145, -4.464, 18.875], [-2.062, -3.388, 20.16], [-5.104, -1.216, 20.112], [-5.119, -4.84, 20.073], [-2.028, 0.197, 20.085], [-8.186, -2.699, 20.161], [-5.099, 2.401, 20.15], [-3.061, -1.522, 21.41], [-6.162, 0.686, 21.374], [-6.049, -3.007, 21.376], [-6.062, -6.639, 21.308], [-3.115, -5.179, 21.391], [-9.278, -4.473, 21.411], [-1.004, -1.868, 22.711], [-4.073, 0.281, 22.592], [-4.041, -3.317, 22.695], [-4.075, -6.957, 22.679], [-7.122, -1.162, 22.496], [-7.209, -4.71, 22.577]]}, "structure_relaxed_in_r2scan": {"lattice_angstrom": [[-6.157, 4.354, 0.0], [-3.079, -8.707, 0.0], [-3.348, 0.801, 36.409]], "species": ["Ni", "Ni", "Ni", "Ni", "Ni", "Ni", "As", "As", "As", "As", "As", "As", "Ni", "Ni", "Ni", "Ni", "Ni", "Ni", "Ni", "C", "Si", "C", "C", "Si", "Si", "C", "Si", "Si", "Si", "C", "Si", "Si", "C", "Si", "C", "C", "Si", "C", "Si", "C", "Si", "C", "Si", "C", "Si", "C", "Si", "C", "Si", "C", "Si", "C", "Si", "C", "Si", "C", "Si", "C", "Si", "C", "Si", "C", "Si", "C", "Si", "C", "Si", "C", "Si", "C", "Si", "C", "Si", "C", "Si", "C", "Si", "C", "Si", "C", "Si", "C", "Si", "C", "Si", "C", "Si", "C", "Si", "C", "Si", "C", "Si", "C", "Si", "C", "Si", "C", "Si", "C", "Si", "C", "Si", "C", "Si", "C", "Si", "C", "Si", "C", "Si", "C", "Si", "C", "Si", "C", "Si", "C", "C", "Si", "Si", "Si", "C", "Si", "Si", "C", "C", "C", "Si", "C", "C", "C", "Si", "C", "Si", "C", "Si", "Si", "C", "Si", "Si", "C", "Si", "Si", "Si", "Ni", "Ni", "Ni", "Ni", "Ni", "Ni", "Ni", "As", "As", "As", "As", "As", "As", "Ni", "Ni", "Ni", "Ni", "Ni", "Ni", "As", "As", "As", "As", "As", "As", "Ni", "Ni", "Ni", "Ni", "Ni", "Ni", "As", "As", "As", "As", "As", "As", "Ni", "Ni", "Ni", "Ni", "Ni", "Ni", "As", "As", "As", "As", "As", "As", "Ni", "Ni", "Ni", "Ni", "Ni", "Ni", "As", "As", "As", "As", "As", "As"], "cartesian_positions_angstrom": [[-2.905, -7.377, -12.658], [-5.594, -1.731, -12.564], [-2.709, -0.381, -12.547], [-2.998, -3.736, -12.482], [-5.884, -5.133, -12.369], [-5.78, 1.817, -12.311], [-7.907, -1.285, -11.546], [-4.911, -7.071, -11.438], [-8.197, -4.785, -11.353], [-4.614, 0.006, -11.11], [-1.656, -2.151, -11.126], [-4.832, -3.604, -10.857], [-5.984, -1.72, -10.2], [-2.971, -7.188, -10.094], [-2.512, -0.04, -10.046], [-2.704, -4.05, -9.976], [-6.804, -4.129, -9.719], [-6.248, 0.817, -9.693], [-6.209, 3.45, -9.192], [-3.065, -5.477, -8.575], [-4.642, -6.541, -8.488], [-6.192, -5.525, -8.465], [-3.029, -1.07, -8.436], [-4.649, 2.14, -8.424], [-1.651, -2.311, -8.444], [-6.172, -0.972, -8.424], [-7.645, -2.164, -8.42], [-4.594, -2.017, -8.398], [-9.233, -4.366, -7.008], [-4.62, -3.275, -6.989], [-3.085, -4.386, -6.989], [-6.16, -4.38, -6.967], [-4.613, -7.613, -6.932], [-3.06, 0.012, -6.924], [-7.68, -3.278, -6.908], [-4.618, 1.083, -6.886], [-6.164, 0.031, -6.895], [-1.558, -3.29, -6.862], [-4.617, -2.182, -5.398], [-6.146, -5.434, -5.385], [-4.611, 2.195, -5.375], [-6.156, -1.096, -5.383], [-1.548, -2.168, -5.373], [-3.082, -5.443, -5.405], [-4.614, -6.529, -5.389], [-3.084, -1.084, -5.38], [-7.698, -2.179, -5.382], [-6.16, 3.269, -5.41], [-3.079, 0.0, -3.848], [-4.618, -3.265, -3.848], [-6.157, -4.354, -3.848], [-4.618, 1.088, -3.848], [0.0, 0.0, -3.848], [-1.539, -3.265, -3.848], [-3.079, -4.354, -3.848], [-1.539, 1.088, -3.848], [-6.157, 0.0, -3.848], [-7.696, -3.265, -3.848], [-4.618, -6.531, -2.309], [-3.079, -1.088, -2.309], [-4.618, -2.177, -2.309], [-6.157, -5.442, -2.309], [-7.696, -2.177, -2.309], [-6.157, 3.265, -2.309], [-1.539, -2.177, -2.309], [-3.079, -5.442, -2.309], [-4.618, 2.177, -2.309], [-6.157, -1.088, -2.309], [-3.079, -4.354, -0.77], [-1.539, 1.088, -0.77], [-3.079, 0.0, -0.77], [-4.618, -3.265, -0.77], [-6.157, 0.0, -0.77], [-7.696, -3.265, -0.77], [0.0, 0.0, -0.77], [-1.539, -3.265, -0.77], [-6.157, -4.354, -0.77], [-4.618, 1.088, -0.77], [-1.539, -2.177, 0.77], [-3.079, -5.442, 0.77], [-4.618, -6.531, 0.77], [-3.079, -1.088, 0.77], [-4.618, 2.177, 0.77], [-6.157, -1.088, 0.77], [-7.696, -2.177, 0.77], [-6.157, 3.265, 0.77], [-4.618, -2.177, 0.77], [-6.157, -5.442, 0.77], [0.0, 0.0, 2.309], [-1.539, -3.265, 2.309], [-3.079, -4.354, 2.309], [-1.539, 1.088, 2.309], [-6.157, -4.354, 2.309], [-4.618, 1.088, 2.309], [-6.157, 0.0, 2.309], [-7.696, -3.265, 2.309], [-3.079, 0.0, 2.309], [-4.618, -3.265, 2.309], [-7.696, -2.177, 3.848], [-6.157, 3.265, 3.848], [-1.539, -2.177, 3.848], [-3.079, -5.442, 3.848], [-4.618, -2.177, 3.848], [-6.157, -5.442, 3.848], [-4.618, 2.177, 3.848], [-6.157, -1.088, 3.848], [-4.618, -6.531, 3.848], [-3.079, -1.088, 3.848], [-6.154, 0.0, 5.385], [-7.704, -3.264, 5.389], [-0.004, -0.001, 5.367], [-1.544, -3.275, 5.383], [-3.076, -0.002, 5.402], [-4.621, -3.273, 5.389], [-6.163, -4.351, 5.394], [-4.609, 1.087, 5.397], [-3.083, -4.357, 5.399], [-1.542, 1.096, 5.395], [-6.153, 3.235, 6.871], [-7.705, -2.156, 6.907], [-4.613, -2.18, 6.912], [-1.547, -2.195, 6.917], [-6.156, -1.104, 6.915], [-4.631, -6.519, 6.938], [-4.612, 2.163, 6.947], [-3.081, -1.108, 6.95], [-6.161, -5.426, 6.973], [-3.092, -5.434, 6.973], [-0.038, -0.009, 8.342], [-1.567, 1.031, 8.399], [-1.528, -3.296, 8.435], [-7.764, -3.226, 8.445], [-6.166, -0.033, 8.463], [-4.627, 1.049, 8.473], [-6.147, -4.27, 8.471], [-4.599, -3.225, 8.495], [-3.1, -0.065, 8.548], [-3.08, -4.357, 8.565], [-6.142, 3.35, 9.867], [-7.846, -2.033, 9.938], [-4.592, -2.026, 9.959], [-6.202, -1.033, 10.033], [-1.265, -2.351, 10.032], [-4.797, 1.985, 10.093], [-4.559, -7.077, 10.145], [-7.478, -4.426, 10.206], [-3.404, -5.268, 10.736], [-2.825, -0.973, 10.795], [-6.292, 0.533, 11.373], [-6.069, -6.068, 11.35], [-0.442, 0.075, 11.416], [-6.315, -2.612, 11.437], [-3.956, -3.221, 11.988], [-4.033, 0.583, 12.078], [-7.165, -4.426, 12.597], [-0.999, -1.909, 12.631], [-4.155, -6.748, 12.691], [-7.034, -1.044, 12.95], [-3.058, -1.833, 13.699], [-2.93, -5.23, 13.942], [-5.685, 0.682, 13.812], [-3.224, 2.014, 13.782], [-9.116, -4.406, 13.854], [-5.605, -2.971, 13.748], [-1.992, -3.425, 15.146], [-4.977, -1.205, 15.11], [-5.057, -4.858, 14.994], [-2.082, 0.2, 14.948], [-8.226, -2.687, 15.254], [-5.097, 2.449, 15.206], [-2.916, -1.51, 16.324], [-6.14, 0.628, 16.33], [-6.12, -2.962, 16.27], [-6.025, -6.582, 16.302], [-3.15, -5.182, 16.419], [-9.388, -4.492, 16.349], [-0.985, -1.886, 17.706], [-4.033, 0.331, 17.525], [-4.072, -3.28, 17.539], [-4.07, -6.957, 17.658], [-7.147, -1.116, 17.623], [-7.157, -4.733, 17.538], [-3.082, -1.563, 18.861], [-6.072, 0.653, 18.864], [-6.15, -2.964, 18.827], [-6.207, -6.605, 18.834], [-3.015, -5.132, 18.889], [-9.134, -4.425, 18.87], [-2.054, -3.37, 20.17], [-5.085, -1.2, 20.108], [-5.108, -4.815, 20.042], [-2.034, 0.227, 20.071], [-8.177, -2.674, 20.176], [-5.098, 2.446, 20.171], [-3.019, -1.495, 21.423], [-6.173, 0.717, 21.374], [-6.022, -2.997, 21.362], [-6.018, -6.61, 21.306], [-3.143, -5.169, 21.382], [-9.328, -4.458, 21.431], [-0.998, -1.866, 22.758], [-4.064, 0.293, 22.576], [-4.041, -3.332, 22.694], [-4.077, -6.931, 22.715], [-7.103, -1.17, 22.491], [-7.2, -4.703, 22.546]]}}], "notes_on_the_results": {"notes": ["the search could add or remove atoms at the chemical potentials given, as if from a reservoir, and the interface energy includes what that gained; had the two crystals been their only source, with pure elements left over, the same cells would give 2.49 J/m², or less if those elements reacted in turn"]}, "run_times": ["structure search with the learned potential PET-MAD, 4 runs (114 to 206 atoms): 998 to 1,605 s each on 16 vCPUs (AMD EPYC).", "r²SCAN relaxation in our DFT code, 3 runs (162 to 206 atoms): 102 to 219 s each on 16 vCPUs (AMD EPYC).", "r²SCAN single point in our DFT code (170 atoms): 1,300 s on 16 vCPUs (AMD EPYC).", "r²SCAN single point in our DFT code, 2 runs (162 to 206 atoms): 128 to 248 s each on 16 vCPUs (AMD EPYC)."]}